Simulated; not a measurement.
{"material": "amorphous SiO₂/largely crystalline HfO₂ with an oxide layer of 75% Gd and 25% Zr", "family": "dipole layers between amorphous silica and largely crystalline hafnia", "design": {"dopant": "Zr", "codopant": "Gd", "share": 75}, "added_cations_1e14_per_cm2": {"Gd": 5.44, "Zr": 1.81}, "method": "Learned potentials made this structure. NEP89 quenched the two films, and PET-MAD relaxed them, and then, with every mass set to 25 u, melted the middle of the stack at 5000 K, held it at 3200 K for 4.5 ps, cooled it to 1400 K in 9 ps and then to 100 K, and relaxed it. r²SCAN in VASP at 420 eV (PAW, Γ point, dipole correction) then relaxed it for up to 12 steps, towards 0.12 eV/Å. Atoms tagged 0 stayed where the potentials put them, and those tagged 2 moved as one body. A threshold shift is the vacuum step of a blank, which is the same stack with a layer of HfO₂, less this stack's. The learned potential is poor for open 4f shells, so it melted Y in place of Gd, and only the DFT relaxation tells the two apart. There Gd is trivalent, with its 4f electrons held in the core, so their levels are left out of the gap. Our DFT code has no PAW file of Eu, Gd or Yb with 4f in the core, so VASP calculated these cells. The undoped ones are our DFT code's.", "check_against_measurements": "This method missed its check: for six elements, differences between mean shifts were 0.32 V off, where 0.25 was allowed and predicting no change gives 0.44. That supports a large change's direction, and not its size. The other quantities are unchecked. Measured with Gd alone, in other stacks: about −0.35 V from a cap of unknown dose, though +0.11 V without the gate's silicon overlayer (Caraveo-Frescas et al., Applied Physics Letters, 2012). No measured shift was compared for Zr.", "limits": "There is no silicon channel, gate metal or fixed charge, and the layer was put at the interface by hand. The potentials have no explicit long-range electrostatics. PET-MAD's energies favour large dipoles more than r²SCAN's do, so it probably exaggerates differences between layers. The slab's free faces can set its gap. The melt's height is fixed by an assumed volume for each oxide, which the added thickness mostly repeats.", "note": "This is one small glass. Its step scatters from glass to glass by 0.6 to 1.2 V, depending on the layer, so only the mean of many is a prediction. A state's shares are of its weight inside VASP's PAW spheres, and another division would give other shares.", "zero_of_the_shifts": "The blank only adds HfO₂ to HfO₂, which should shift nothing, yet its vacuum step lies 0.26 ± 0.05 V from that of the stack with no layer, for an unknown cause. So the zero of these shifts is unsure by about that much, and those from the blank were mostly more negative than the measured ones. This layer's mean shift is negative from the blank and positive from the stack with no layer, so the calculation doesn't show which way it moves a threshold.", "threshold_shift_of_all_cells_V": {"mean": -0.244, "standard_error": 0.07, "cells": 128, "mean_from_the_stack_with_no_layer": 0.021}, "r2SCAN": {"vacuum_step_hafnia_less_silica_eV": 0.403, "slab_gap_eV": 3.361, "highest_filled_state_shares": {"O": 0.94, "Si": 0.0, "Hf": 0.06, "Gd": 0.0, "Zr": 0.0}, "lowest_empty_state_shares": {"O": 0.57, "Si": 0.39, "Hf": 0.0, "Gd": 0.03, "Zr": 0.0}, "threshold_shift_V": -1.754, "largest_force_left_eV_per_angstrom": 0.081, "dopants": {"Gd": {"effective_coordination_number": 5.29, "oxygen_bond_angstrom": 2.287, "share_of_its_oxygens_on_Si": 0.21, "share_of_its_oxygens_on_Hf": 0.72}, "Zr": {"effective_coordination_number": 4.93, "oxygen_bond_angstrom": 2.062, "share_of_its_oxygens_on_Si": 0.18, "share_of_its_oxygens_on_Hf": 0.64}}, "Si_O_Si_bridges": 42, "oxygens_on_one_Si": 11, "O_O_bonds": 0}, "structure_from_the_learned_potentials": {"cell_angstrom": [10.5, 10.5, 29.0], "elements": "O O O O Si O O Si O Si O Si O O O O O Si Si O O Si Si Si O Si O O O Si O O O Si Si O O O Si O Si O O Si O Si O O Si O O O O O Si O O O O O O Si O Si Si O O O Si O O Si O O Hf O O O O O Hf O Hf Hf O O O Hf Hf O Hf Hf O O Hf Hf O O O O O O O O O Hf O O Hf Hf O O O O O O O Hf O O O Hf Hf Hf O Hf Hf O O O Hf O O O Hf O O O Hf O Hf O Hf O O Gd Gd O O O O O O O Gd Gd O O Zr Zr Gd O Gd O O", "tags": "111010101100111010101010011111110101000001110000000000011001110011110001112212122212112122222111111122121221212212112121112111222212211221112122111111111111111111111", "positions_angstrom": [[2.946, 6.506, 11.489], [7.685, 8.008, 9.891], [9.602, 1.557, 12.049], [5.884, 2.443, 5.55], [9.507, 6.006, 13.462], [0.564, 1.267, 5.465], [6.512, 0.504, 12.436], [8.22, 1.629, 8.35], [9.042, 6.007, 9.233], [2.513, 5.305, 10.521], [4.979, 0.571, 7.316], [3.121, 4.092, 7.733], [7.224, 8.228, 12.447], [0.87, 9.147, 10.088], [0.901, 9.652, 13.277], [8.508, 2.124, 5.311], [7.253, 3.327, 12.485], [9.2, 8.319, 5.927], [1.754, 8.911, 8.852], [8.0, 7.351, 5.321], [5.46, 0.548, 10.014], [5.835, 0.018, 8.569], [6.782, 7.399, 11.112], [1.862, 1.843, 8.827], [3.276, 1.653, 5.681], [4.649, 7.941, 8.985], [8.407, 1.968, 9.876], [3.302, 4.942, 9.127], [9.761, 6.222, 11.864], [6.834, 4.848, 12.746], [9.826, 3.906, 10.779], [1.02, 5.653, 9.978], [7.012, 6.582, 7.598], [9.974, 5.469, 10.436], [3.934, 6.487, 6.22], [3.258, 8.746, 9.396], [9.583, 1.3, 7.547], [5.411, 6.386, 5.526], [4.66, 1.943, 6.5], [0.157, 7.94, 5.278], [6.974, 6.236, 5.997], [9.415, 7.625, 13.952], [3.018, 1.883, 9.92], [9.781, 2.313, 10.642], [1.915, 0.639, 7.736], [9.534, 1.0, 5.944], [1.792, 3.168, 7.865], [2.84, 7.321, 5.361], [8.152, 7.243, 8.559], [7.395, 0.229, 8.162], [2.162, 9.77, 5.475], [4.149, 7.168, 7.662], [7.429, 4.682, 5.679], [3.195, 5.057, 6.445], [1.643, 8.293, 5.858], [4.442, 2.024, 11.995], [5.272, 7.433, 10.395], [9.048, 9.944, 5.676], [7.467, 2.858, 7.592], [6.974, 5.821, 11.426], [2.69, 4.012, 11.529], [5.134, 0.567, 11.642], [4.41, 3.12, 7.589], [1.981, 0.748, 6.09], [2.965, 2.393, 11.503], [0.521, 1.792, 9.734], [5.71, 8.941, 8.371], [1.798, 1.746, 12.385], [7.337, 3.072, 5.984], [9.196, 7.953, 7.53], [1.437, 8.235, 7.455], [8.083, 8.708, 13.786], [1.334, 1.711, 15.271], [5.761, 1.036, 19.151], [2.117, 0.546, 23.294], [0.364, 6.944, 23.718], [0.459, 5.528, 19.212], [2.12, 9.792, 21.71], [4.594, 10.484, 15.94], [5.618, 9.8, 21.706], [9.116, 0.547, 23.292], [5.617, 7.273, 21.907], [9.048, 9.58, 19.53], [5.617, 0.55, 23.29], [0.317, 8.632, 19.984], [9.178, 8.284, 17.93], [5.617, 2.023, 21.9], [6.055, 1.032, 16.739], [7.368, 8.386, 22.19], [7.368, 4.504, 23.663], [5.617, 5.799, 23.295], [0.369, 3.132, 22.192], [3.868, 4.503, 23.667], [7.278, 2.684, 17.648], [3.761, 4.575, 16.961], [7.811, 1.639, 13.382], [6.93, 9.889, 17.643], [4.587, 2.526, 17.19], [0.611, 6.834, 16.277], [5.443, 5.057, 13.472], [0.367, 4.502, 23.663], [9.118, 7.268, 21.897], [5.501, 4.788, 18.163], [7.37, 6.946, 23.717], [5.589, 7.739, 18.065], [7.368, 3.136, 22.189], [2.117, 7.265, 21.904], [1.988, 3.428, 17.535], [3.866, 8.384, 22.194], [9.067, 2.825, 18.939], [7.368, 9.754, 23.665], [0.366, 9.752, 23.661], [7.455, 3.312, 20.086], [2.117, 2.015, 21.902], [1.49, 0.56, 18.664], [7.81, 5.959, 16.784], [3.865, 6.945, 23.722], [1.872, 4.139, 19.473], [9.118, 2.018, 21.902], [9.747, 3.615, 17.125], [3.831, 3.334, 20.033], [7.377, 7.814, 16.999], [3.867, 3.136, 22.192], [5.689, 3.001, 19.133], [4.091, 6.257, 15.908], [2.245, 9.547, 19.526], [2.117, 5.796, 23.295], [5.617, 4.551, 21.708], [3.866, 1.695, 23.718], [3.868, 9.754, 23.667], [0.403, 1.045, 13.591], [7.366, 1.697, 23.715], [9.115, 9.796, 21.707], [6.88, 1.936, 15.127], [5.606, 9.591, 19.346], [9.118, 4.545, 21.706], [0.367, 1.693, 23.721], [0.293, 3.013, 20.041], [0.42, 7.146, 18.19], [7.346, 8.652, 20.074], [9.117, 5.798, 23.289], [1.897, 9.514, 16.015], [0.368, 8.382, 22.189], [2.119, 4.544, 21.711], [3.105, 5.583, 18.606], [7.884, 3.966, 15.978], [2.711, 1.075, 16.947], [8.039, 5.367, 13.804], [3.856, 10.019, 18.322], [2.167, 8.041, 18.215], [2.633, 4.169, 15.181], [8.746, 10.199, 13.837], [7.207, 8.431, 15.117], [9.065, 0.908, 18.99], [3.427, 5.616, 13.781], [2.406, 8.692, 11.904], [4.092, 9.897, 11.962], [9.551, 2.542, 14.484], [0.692, 3.603, 15.622], [0.941, 8.28, 14.899], [3.8, 8.423, 16.605], [2.499, 7.614, 13.929], [4.892, 6.264, 19.621], [0.133, 5.157, 14.213], [4.04, 8.355, 20.167]]}, "structure_after_r2SCAN": {"cell_angstrom": [10.5, 10.5, 29.0], "elements": "O O O O Si O O Si O Si O Si O O O O O Si Si O O Si Si Si O Si O O O Si O O O Si Si O O O Si O Si O O Si O Si O O Si O O O O O Si O O O O O O Si O Si Si O O O Si O O Si O O Hf O O O O O Hf O Hf Hf O O O Hf Hf O Hf Hf O O Hf Hf O O O O O O O O O Hf O O Hf Hf O O O O O O O Hf O O O Hf Hf Hf O Hf Hf O O O Hf O O O Hf O O O Hf O Hf O Hf O O Gd Gd O O O O O O O Gd Gd O O Zr Zr Gd O Gd O O", "tags": "111010101100111010101010011111110101000001110000000000011001110011110001112212122212112122222111111122121221212212112121112111222212211221112122111111111111111111111", "positions_angstrom": [[2.9, 6.53, 11.422], [7.673, 8.016, 9.871], [9.605, 1.532, 12.006], [5.884, 2.443, 5.55], [9.452, 6.017, 13.386], [0.564, 1.267, 5.465], [6.535, 0.482, 12.374], [8.22, 1.629, 8.35], [9.033, 5.994, 9.195], [2.491, 5.305, 10.483], [4.979, 0.571, 7.316], [3.121, 4.092, 7.733], [7.16, 8.204, 12.4], [0.838, 9.238, 10.044], [0.818, 9.638, 13.184], [8.508, 2.124, 5.311], [7.263, 3.289, 12.373], [9.2, 8.319, 5.927], [1.74, 8.953, 8.833], [8.0, 7.351, 5.321], [5.455, 0.582, 9.991], [5.835, 0.018, 8.569], [6.758, 7.376, 11.069], [1.862, 1.843, 8.827], [3.276, 1.653, 5.681], [4.629, 7.956, 8.975], [8.401, 1.986, 9.864], [3.311, 4.951, 9.11], [9.75, 6.265, 11.798], [6.815, 4.803, 12.617], [9.816, 3.915, 10.773], [1.004, 5.626, 9.909], [7.012, 6.582, 7.598], [9.967, 5.468, 10.398], [3.934, 6.487, 6.22], [3.246, 8.779, 9.362], [9.583, 1.3, 7.547], [5.411, 6.386, 5.526], [4.66, 1.943, 6.5], [0.157, 7.94, 5.278], [6.974, 6.236, 5.997], [9.334, 7.62, 13.896], [3.026, 1.866, 9.904], [9.775, 2.323, 10.629], [1.915, 0.639, 7.736], [9.534, 1.0, 5.944], [1.792, 3.168, 7.865], [2.84, 7.321, 5.361], [8.152, 7.243, 8.559], [7.395, 0.229, 8.162], [2.162, 9.77, 5.475], [4.149, 7.168, 7.662], [7.429, 4.682, 5.679], [3.195, 5.057, 6.445], [1.643, 8.293, 5.858], [4.445, 2.037, 11.982], [5.246, 7.428, 10.373], [9.048, 9.944, 5.676], [7.467, 2.858, 7.592], [6.98, 5.791, 11.307], [2.658, 4.003, 11.48], [5.145, 0.584, 11.62], [4.41, 3.12, 7.589], [1.981, 0.748, 6.09], [2.964, 2.389, 11.486], [0.516, 1.816, 9.716], [5.699, 8.946, 8.362], [1.799, 1.702, 12.33], [7.337, 3.072, 5.984], [9.196, 7.953, 7.53], [1.437, 8.235, 7.455], [8.012, 8.704, 13.728], [1.294, 1.745, 15.151], [5.654, 1.013, 18.93], [2.029, 0.557, 23.093], [0.277, 6.956, 23.517], [0.414, 5.559, 19.071], [2.033, 9.804, 21.509], [4.565, 10.472, 15.801], [5.53, 9.811, 21.506], [9.028, 0.558, 23.091], [5.53, 7.284, 21.706], [8.963, 9.577, 19.354], [5.529, 0.561, 23.09], [0.232, 8.624, 19.798], [9.117, 8.3, 17.754], [5.529, 2.034, 21.7], [6.01, 1.015, 16.61], [7.28, 8.398, 21.989], [7.28, 4.516, 23.462], [5.529, 5.81, 23.094], [0.281, 3.144, 21.991], [3.78, 4.515, 23.466], [7.221, 2.641, 17.518], [3.718, 4.543, 16.836], [7.81, 1.63, 13.332], [6.893, 9.884, 17.514], [4.553, 2.531, 17.026], [0.569, 6.807, 16.141], [5.408, 5.006, 13.308], [0.279, 4.514, 23.462], [9.03, 7.279, 21.696], [5.466, 4.748, 17.993], [7.282, 6.958, 23.516], [5.516, 7.747, 17.916], [7.28, 3.148, 21.988], [2.029, 7.276, 21.703], [1.927, 3.434, 17.395], [3.778, 8.396, 21.993], [8.992, 2.803, 18.804], [7.28, 9.766, 23.464], [0.278, 9.763, 23.46], [7.363, 3.279, 19.916], [2.029, 2.027, 21.702], [1.417, 0.559, 18.548], [7.777, 5.994, 16.698], [3.777, 6.956, 23.521], [1.797, 4.164, 19.32], [9.03, 2.03, 21.702], [9.672, 3.614, 17.014], [3.753, 3.331, 19.845], [7.307, 7.833, 16.9], [3.779, 3.147, 21.991], [5.606, 2.967, 18.982], [4.097, 6.199, 15.776], [2.163, 9.523, 19.35], [2.029, 5.807, 23.095], [5.529, 4.562, 21.508], [3.779, 1.707, 23.517], [3.781, 9.765, 23.466], [0.382, 1.03, 13.534], [7.278, 1.708, 23.515], [9.027, 9.807, 21.506], [6.824, 1.923, 15.004], [5.512, 9.576, 19.183], [9.03, 4.556, 21.505], [0.279, 1.705, 23.52], [0.218, 3.04, 19.858], [0.338, 7.159, 18.046], [7.261, 8.635, 19.886], [9.029, 5.81, 23.089], [1.766, 9.571, 15.899], [0.28, 8.393, 21.988], [2.032, 4.556, 21.51], [3.062, 5.572, 18.452], [7.787, 3.992, 15.884], [2.655, 1.091, 16.834], [7.986, 5.366, 13.684], [3.773, 9.99, 18.158], [2.082, 8.03, 18.031], [2.581, 4.155, 15.069], [8.697, 10.182, 13.792], [7.098, 8.424, 15.024], [9.011, 0.898, 18.827], [3.394, 5.62, 13.701], [2.383, 8.738, 11.876], [4.105, 9.915, 11.926], [9.502, 2.519, 14.393], [0.638, 3.617, 15.535], [0.856, 8.293, 14.816], [3.724, 8.412, 16.402], [2.508, 7.678, 13.928], [4.862, 6.234, 19.487], [0.079, 5.155, 14.111], [3.95, 8.36, 19.988]]}, "run_times": ["melt and quench of 2 cells with the learned potential PET-MAD, 64 runs (165 atoms): 2,067 to 12,737 s each on 4 vCPUs (AMD EPYC, Intel Xeon).", "r²SCAN relaxation in VASP, 128 runs (165 atoms): 1,001 to 4,158 s each on 16 vCPUs (AMD EPYC, Intel Xeon).", "HSE06 single point in VASP, 4 runs (165 atoms): 1,374 to 1,859 s each on 16 vCPUs (AMD EPYC, Intel Xeon)."]}